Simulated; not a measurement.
{"formula": "Tb6FeBi2", "space_group": "P-62m", "property": "orbital make-up of the electronic states", "method": {"name": "r²SCAN+rVV10, with Löwdin's projections of the states", "program": "our DFT code", "known_error": "In our tests on 61 crystals, our DFT code and VASP agreed within 0.05 eV on a centre and 1 point on a share nine times in ten, but another choice of orbitals often changes a share by 10 to 60% of itself, and typically moves a centre by 0.1 eV, or by 0.3 for an early metal's d and 0.7 for a metal's p."}, "notes": ["Our DFT code projects the states on free atoms' orbitals, made orthogonal by Löwdin's method, and our own script averages over energy, so counts and shares are approximate.", "A shell's centre is the mean energy of the middle 80% of its filled states, over all its element's atoms, and its marks are the means around their 10% and 90% points. Its count includes its share of the bonds, so a formally empty shell has one too.", "Energies are from the Fermi level, and states are counted down to −12 eV, or −17 for Tb 5d, Bi 6s and Bi 6p. A shell may have gaps between its marks, so its centre is a mean and needn't be a level. Weight in a distant band can pull a mark far out, and the centre too.", "Densities of states are of both spins, and are converged to about 5%, except beside narrow peaks and in dips. Those at the Fermi level are averaged over about 0.1 eV, so beside a steep edge they take in its tail.", "The rest of the states lies in shells that aren't named, such as most elements' outer s, or in no orbital, as between the atoms. Most metals' empty p shells aren't projected on, so their neighbours' counts and shares take in part of that weight.", "The d shell of Tb is wide enough to take in part of the neighbours' states, so its weight in the filled states and at the Fermi level can be too high.", "These states are calculated without spin–orbit coupling, which would split Bi 6p.", "The remaining notes are on the crystal's structure and ground state.", "Tb is calculated as trivalent, with its 4f electrons held in the core, so their moment and levels are left out. Its PAW file is pslibrary's, regenerated with an added f projector that was set by agreement with VASP.", "r²SCAN puts the magnetic metals Cr, Fe and Co too low in energy beside many of their compounds, so one that has been made can seem unstable, most of all where that element is among its competing phases.", "r²SCAN+rVV10 can give a metal moments that are too large, or that the real one lacks, and can choose the wrong order."], "caution": "The crystal's structure or ground state is in some doubt; see the notes after the results.", "values": {"filled_shells": {"Tb 5d": {"electrons_per_atom": 2.2, "centre_eV": -1.64, "lower_mark_eV": -4.4, "upper_mark_eV": -0.3}, "Fe 3d": {"electrons_per_atom": 6.6, "centre_eV": -2.6, "lower_mark_eV": -3.4, "upper_mark_eV": -0.8}, "Bi 6s": {"electrons_per_atom": 1.6, "centre_eV": -11.35, "lower_mark_eV": -11.6, "upper_mark_eV": -10.3}, "Bi 6p": {"electrons_per_atom": 3.7, "centre_eV": -2.97, "lower_mark_eV": -4.3, "upper_mark_eV": -1.3}}, "states_at_the_fermi_level_per_eV_per_atom": 0.59, "mean_states_per_eV_per_atom_in_ranges_from_the_fermi_level": {"−1.5 to 0 eV": 0.9, "−0.3 to 0 eV": 0.54, "0 to 0.3 eV": 0.85, "0 to 1.5 eV": 0.88}, "shares_at_the_fermi_level_percent": {"Tb 5d": 79, "Fe 3d": 7, "Bi 6p": 3, "the rest": 10}, "states_at_the_fermi_level_per_eV_per_atom_of_its_element": {"Tb 5d": 0.71, "Fe 3d": 0.38, "Bi 6s": 0.008, "Bi 6p": 0.091}}, "structure": {"cell": {"a": 8.334, "c": 4.172}, "sites": [["Tb", "3f", 0.4, 0, 0], ["Tb", "3g", 0.7654, 0, 0.5], ["Fe", "1a", 0, 0, 0], ["Bi", "2d", "1/3", "2/3", 0.5]], "relaxed_in": "r²SCAN+rVV10", "starting_structure": "a calculated one from the Materials Project"}, "ground_state": {"method": "r²SCAN+rVV10", "program": "our DFT code", "energy_above_hull_meV_per_atom": 19, "magnetic_order_without_4f_moments": "antiferromagnetic", "kind_of_order_is_decided_in_this_method": false}, "notes_on_the_results": {"notes": ["Within 1.5 eV of the Fermi level the density of states, per eV and atom and averaged over about 0.1 eV, is highest (1.32) at +0.35 eV. It stays above half of that from +0.08 to +1.13 eV. Within 1.5 eV of the Fermi level it is lowest (0.45) at +1.35 eV.", "The remaining notes are on the crystal's structure and ground state.", "The magnetic order is undecided, since the lowest states are too close to rank with confidence.", "In its magnetic order, a distortion shifts atoms by up to 0.07 Å, which is averaged out in the structure that is given.", "Its lanthanide's own metal may have a lower magnetic order or stacking than we have counted, which could raise the energy above the hull slightly."]}, "run_times": {"this_property": ["Our DFT code, r²SCAN+rVV10 single point with density of states (36 atoms, 135 k-points, 384-point k-mesh for the density of states, spin-polarised): 24 min on 16 vCPUs (AMD EPYC)."]}}